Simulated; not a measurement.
{"formula": "Ag5NpCl12", "space_group": "P-1", "property": "relaxed structure and formation energy", "method": {"name": "r²SCAN+rVV10", "program": "dft", "known_error": "On compounds of Pa to Cm in our tests, with or without rVV10, it missed over 50 measured formation enthalpies by 0.07 to 0.08 eV per atom and 147 volumes by 2.2% on average."}, "notes": ["A learned potential took the relaxation's first steps, and DFT finished it. No distortion of lower symmetry was looked for, except any that an order of spins or orbitals brings, so the crystal may be unstable against one.", "The hull is built from a list of measured and predicted phases of these elements, in the same method. Most of those were relaxed by a learned potential and then loosely by DFT, which in a few left the potential's cell as it was.", "In our tests the cohesive energies of 22 transition metals missed by 0.4 eV per atom on average, and a compound carries its elements' errors in proportion.", "In our tests the cohesive energies of Th to Cm missed by up to 1 eV per atom.", "A label such as Ag1 counts that element's sites, in the structure's order.", "The formation energy is relative to fcc Ag, α-Np and Cl₂ molecules.", "Our list of phases has no other structure of this formula, so none was compared.", "A partly filled 5f shell has several states in r²SCAN, and a calculation can end in one that is up to 0.1 eV per atom above the lowest, with another gap and another ranking of the magnetic orders.", "The moments on neptunium are the spins alone, without the orbital moment, which opposes the spin and is usually as large or larger. The real moments on neptunium, and their order, may be quite different, or they may vanish.", "Neptunium has no stable isotope, so this crystal is radioactive.", "r²SCAN+rVV10 can choose the wrong magnetic order, or give one to a crystal that really has none."], "caution": "Some of these results are doubtful; see the notes after them.", "values": {"formation_energy_eV_per_atom": -1.037, "energy_above_hull_meV_per_atom": 24, "cohesive_energy_eV_per_atom": 3.07, "band_gap_eV": 0.33, "density_g_per_cm3": 4.5, "volume_Å3_per_atom": 24.62, "magnetic_order": "ferrimagnetic", "kind_of_order_is_decided_in_this_method": true, "net_moment_μB_per_formula_unit": 0.0, "dimensions_of_bonding": 2, "is_polar": false, "nearest_neighbours_Å": {"Ag–Cl": 2.47, "Np–Cl": 2.62}, "neighbours": {"Ag1 and Ag3": "6 Cl (4 at 2.47 to 2.48 and 2 at 2.99 to 3.01 Å) [AgCl₆ octahedron, uneven bonds, angles 85 to 95°]", "Ag2": "6 Cl at 2.70 to 2.80 Å [AgCl₆ octahedron, angles 85 to 97°]", "Np": "6 Cl (4 at 2.62 and 2 at 2.64 Å) [NpCl₆ octahedron, angles 86 to 94°]", "Cl1, Cl3 and Cl4": "1 Np at 2.62 to 2.64 Å and 2 Ag at 2.70 to 2.80 Å", "Cl2, Cl5 and Cl6": "3 Ag (2 at 2.47 to 2.48 and 1 at 2.99 to 3.01 Å, the nearest two 95 to 96° apart)"}, "shortest_distances_of_other_pairs_Å": {"Ag–Ag": 3.58, "Ag–Np": 3.7}, "lowest_mixture_of_other_formulas": [{"formula": "Ag3Cl5", "space_group": "C2/m", "share_of_atoms": 0.593, "formation_energy_eV_per_atom": -0.621, "structure_is_by_analogy": true}, {"formula": "NpCl4", "space_group": "I4_1/a", "share_of_atoms": 0.278, "formation_energy_eV_per_atom": -2.186, "structure_is_by_analogy": true}, {"formula": "Ag3Cl4", "space_group": "P-1", "share_of_atoms": 0.13, "formation_energy_eV_per_atom": -0.66, "structure_is_by_analogy": true}], "energy_above_that_mixture_meV_per_atom": 24}, "structure": {"cell": {"a": 6.489, "b": 6.49, "c": 11.966, "alpha": 77.5, "beta": 87.56, "gamma": 64.44}, "sites": [["Ag", "1a", 0, 0, 0], ["Ag", "2i", 0.3367, 0.8376, 0.4993], ["Ag", "2i", 0.3345, 0.3325, 0.0003], ["Np", "1g", 0, 0.5, 0.5], ["Cl", "2i", 0.016, 0.7667, 0.632], ["Cl", "2i", 0.0313, 0.3433, 0.8776], ["Cl", "2i", 0.3239, 0.1314, 0.6324], ["Cl", "2i", 0.3114, 0.5589, 0.368], ["Cl", "2i", 0.3014, -0.0095, 0.1248], ["Cl", "2i", 0.3657, 0.6755, 0.8754]], "relaxed_in": "r²SCAN+rVV10", "before_relaxation": {"source": "a calculated one from the Alexandria database", "space_group": "P-1", "cell": {"a": 6.714, "b": 6.716, "c": 13.086, "alpha": 79.85, "beta": 87.06, "gamma": 65.21}, "sites": [["Ag", "1a", 0, 0, 0], ["Ag", "2i", 0.3186, 0.9382, 0.3159], ["Ag", "2i", 0.3309, 0.344, 0.0046], ["Np", "1g", 0, 0.5, 0.5], ["Cl", "2i", 0.0277, 0.7497, 0.6205], ["Cl", "2i", 0.0523, 0.3228, 0.8933], ["Cl", "2i", 0.2951, 0.1555, 0.6083], ["Cl", "2i", 0.2973, 0.5569, 0.3852], ["Cl", "2i", 0.303, 0.0085, 0.1199], ["Cl", "2i", 0.3724, 0.6625, 0.8864]]}}, "notes_on_the_results": {"notes": ["The crystal's relaxation moved far from the starting structure.", "Through their 6 Cl, Ag1 and Ag3 each share edges with 6 Ag. Through its 6 Cl, Ag2 shares edges with 3 Ag and 3 Np. Through its 6 Cl, Np shares edges with 6 Ag.", "The strongest bonds, judged by their lengths, form layers, and the shortest contact between those is Cl–Cl at 3.53 Å.", "The NpCl₄ in the mixture lies 5 meV per atom below a measured form, which is in space group I4_1/amd (COD 4031207).", "Whether the band gap is direct is left open, since the calculated cell is nearly 3 copies of a smaller one, whose bands it folds together. r²SCAN puts the filled 5f levels of neptunium too high and the empty ones too low, so the real gap may be much wider than r²SCAN's, as it was by 1.5 to 2 eV in our tests of three dioxides.", "Its bands and formation energy have no values with spin–orbit coupling, since the run with it ended with other moments than the run without, which may or may not be the coupling's doing. In r²SCAN+rVV10 their gaps are 0.22 eV with it and 0.33 eV without it, on their own k-mesh."]}, "run_times": {"relaxation_and_ground_state": ["The learned potential PET-OMat, first guess at the structure, which DFT may not use (18 atoms): 10 s on 4 vCPUs (AMD EPYC).", "r²SCAN+rVV10 single point, 28 runs: from 47 s (18 atoms, 32 k-points, light settings) to 18 min (36 atoms, 25 k-points, spin-polarised, light settings) on 16 vCPUs, summing to 93 min.", "r²SCAN+rVV10 relaxation, 6 runs (spin-polarised): from 4.5 min (18 atoms, 96 k-points, 2 steps) to 44 min (18 atoms, 96 k-points, 24 steps) on 16 vCPUs (Intel Xeon), summing to 88 min.", "r²SCAN+rVV10 single point with band energies, 4 runs (18 atoms, spin-polarised): from 2.7 min (96 k-points, bands at 171 k-points) to 3.0 min (96 k-points, bands at 15 k-points) on 16 vCPUs, summing to 11 min.", "r²SCAN+rVV10+SOC single point with band energies, 2 runs (18 atoms, 32 k-points): 19 min (bands at 18 k-points) and 78 min (with a search for the band edges over many further k-points) on 16 vCPUs (Intel Xeon).", "Together these used 77 vCPU-hours."]}}